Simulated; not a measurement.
{"formula": "YCuO2", "space_group": "R-3m", "property": "band gap's change with temperature", "method": {"name": "the non-adiabatic theory of Allen, Heine and Cardona, with r²SCAN's electrons and harmonic phonons from displaced atoms in a supercell, and a learned potential's thermal expansion", "program": "VASP 6.6.1, with our DFT code for the Born charges, the electronic permittivity and the expansion's effect on the gap; UPET 0.3.1 for the learned potentials; phonopy 4.13.0 to test the phonons; and our own scripts for the force constants, the longest polar waves, Fröhlich's estimate and the expansion", "known_error": "In our tests on tetrahedral group IV, III–V and II–VI semiconductors, 12 slopes near 300 K were typically 12% off measurement, mostly too gentle, and 15 zero-point shifts 40% off (most against the values in Miglio et al., arXiv:2011.12765), mostly too large in size, but other crystals may err far more: in LiH the method missed nearly all of the gap's measured fall from 0 to 300 K."}, "notes": ["Each shift, and each change of the cell, is from the static crystal, whose atoms are at rest. A band edge's shift is positive upward in energy. The edges' wave vectors are the ground state's, and a real or warm crystal may order its valleys otherwise. Excitons, spin–orbit coupling and the phonons' anharmonicity are left out.", "The thermal expansion is by the quasi-harmonic approximation to first order, in the learned potential PET-OMAD, on a structure that the potential relaxed and DFT didn't. Its strains are put on the cell that is given, and DFT gives their effect on the gap.", "Such potentials' expansions are typically 10 to 20% off measurement, and sometimes far more, and they often err on which axis expands more.", "The phonons were calculated in one supercell, of 108 atoms and with one wave vector for its electrons, and interpolated to a mesh of 28×28×28, with a correction for longer polar waves.", "A broadening of the levels by 20 meV leaves the polar phonons' part of the slope unsure by about 20%, and usually too steep.", "The real gap of some compounds of Cu widens with warming. If this is such a crystal, even the slope's sign may be wrong. After our tests, and with our DFT code, this method gave PbTe +0.03 meV/K in all and −0.08 at a fixed lattice, against a measured +0.3 to +0.5 (quoted in arXiv:1809.02643).", "Fröhlich's binding, αħω, is what the field of the polar phonons alone would give a carrier at its band edge, and is only for comparison. Its mass is the square of the mean of √m over directions and over the edge's bands, a polar phonon's energy from the edge.", "A band edge's k is in the reciprocal vectors of the cell that is given.", "The gap at 300 K is the ground state's gap plus the shift, so it has that gap's error.", "The remaining notes are on the crystal's structure and ground state.", "r²SCAN binds monovalent Cu in oxides too weakly against divalent Cu and the metal, by about 0.1 eV for each Cu atom in our test against measurement. So it makes Cu₂O unstable against CuO and Cu, though the real one is stable.", "r²SCAN puts Cu's and Ag's filled d levels too high, so such a compound's gap is typically 0.8 to 1.5 eV too narrow, and can close."], "structure": {"cell": {"a": 3.533, "c": 17}, "sites": [["Y", "3a", 0, 0, 0], ["Cu", "3b", 0, 0, 0.5], ["O", "6c", 0, 0, 0.3936]], "relaxed_in": "r²SCAN", "starting_structure": "a calculated one from the Materials Project"}, "values": {"slope_at_300_K_meV_per_K": -0.58, "zero_point_shift_meV": -290, "shift_at_300_K_meV": -404, "change_from_0_to_300_K_meV": -114, "band_gap_at_300_K_in_r²SCAN_eV": 2.51, "by_vibrations_at_a_fixed_lattice": {"slope_at_300_K_meV_per_K": -0.6, "zero_point_shift_meV": -295, "shift_at_300_K_meV": -414}, "by_thermal_expansion": {"slope_at_300_K_meV_per_K": 0.02, "zero_point_shift_meV": 5, "shift_at_300_K_meV": 10}, "valence_edge_at_a_fixed_lattice": {"at": "a point near k = (0.36, 0.29, 0.5)", "slope_at_300_K_meV_per_K": 0.22, "zero_point_shift_meV": 170, "shift_at_300_K_meV": 214}, "conduction_edge_at_a_fixed_lattice": {"at": "the zone-boundary point k = (0.5, 0, 0.5)", "slope_at_300_K_meV_per_K": -0.38, "zero_point_shift_meV": -125, "shift_at_300_K_meV": -200}, "frohlich_coupling": {"hole": 3.9, "electron": 1.6}, "frohlich_binding_meV": {"hole": 216, "electron": 90}, "frohlich_mass_m_e": {"hole": 4.3, "electron": 0.76}, "mean_electronic_permittivity": 4.6, "mean_static_permittivity": 10.2, "mean_polar_phonon_meV": 55, "mean_phonon_meV": 38, "rms_displacement_along_one_axis_pm": {"O": {"0 K": 5.5, "300 K": 8.8}, "Cu": {"0 K": 5.1, "300 K": 12.0}, "Y": {"0 K": 3.8, "300 K": 8.7}}, "volume_change_in_a_learned_potential_percent": {"0 K": 0.58, "300 K": 0.63}, "axes_change_at_300_K_in_a_learned_potential_percent": {"a": 0.03, "c": 0.58}}, "measured": ["Measured on CuYO2 (phase not stated): optical gap 3.5 eV."], "ground_state": {"method": "r²SCAN", "program": "our DFT code", "energy_above_hull_meV_per_atom": 21, "band_gap_eV": 2.92, "magnetic_order": "none"}, "notes_on_the_results": {"notes": ["A second learned potential, PET-MAD, gives its own expansion, likewise of a structure that it relaxed, which moves the gap by +5 meV at 0 K and +8 meV at 300 K, with a slope of +0.012 meV/K.", "Halving that mesh moves the shifts at 0 and 300 K by 6 and 6 meV, and the slope by 0.01 meV/K.", "In VASP's runs for the vibrations, the gap between the wave vectors of the ground state's edges is 2.95 eV before any shift."]}, "run_times": {"this_property": ["Our DFT code, r²SCAN single point, 8 runs (4 atoms): from 5 s (256 k-points) to 7 s (784 k-points) on 4 vCPUs (AMD EPYC), summing to 52 s.", "Our DFT code, r²SCAN DFPT permittivity and Born charges with their ground state (4 atoms, 256 k-points, further k-points of its own for the field's response): 34 s on 4 vCPUs (AMD EPYC 7R43).", "The learned potential PET-OMAD, relaxation, and quasi-harmonic phonons in supercells (4-atom unit cell): 72 s on 4 vCPUs (AMD EPYC).", "Our DFT code, r²SCAN single point with band energies, 14 runs (4 atoms, 196 k-points): from 4 s (bands at 3 k-points) to 7 s (bands at 37 k-points) on 4 vCPUs (AMD EPYC), summing to 73 s.", "The learned potential PET-MAD, relaxation, and quasi-harmonic phonons in supercells (4-atom unit cell): 94 s on 4 vCPUs (AMD EPYC)."]}}